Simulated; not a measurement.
{"formula": "TiNbInC", "space_group": "P-6m2", "property": "electric field gradients and quadrupole couplings", "method": {"name": "r²SCAN", "program": "dft", "known_error": "In our tests on 74 crystals, 83 quadrupole couplings of various elements lay typically 10% from the measured ones, and within 25% four times in five, though small ones can be far off."}, "notes": ["The gradients are for atoms at rest. Vzz is the tensor's principal value of largest size. A coupling is the size of eQVzz/h, for the isotope's tabulated quadrupole moment Q (Stone, IAEA, INDC(NDS)-0833, 2021). A site's number counts its element's sites in the structure's order.", "Spin–orbit coupling is left out, which can move the gradients at and beside In. In our tests it moved some heavy elements' by next to nothing, and Bi's in Bi₂Se₃ by over half."], "caution": "Some of these results are doubtful; see the notes after them.", "values": {"sites": {"Ti": {"Vzz_1e21_V_per_m2": 2.03, "asymmetry": 0.0, "isotope": "49Ti", "quadrupole_coupling_size_MHz": 12.2, "highest_NQR_line_MHz": 2.6}, "Nb": {"Vzz_1e21_V_per_m2": 4.35, "asymmetry": 0.0, "isotope": "93Nb", "quadrupole_coupling_size_MHz": 33.7, "highest_NQR_line_MHz": 5.61}, "In1": {"Vzz_1e21_V_per_m2": -21.1, "asymmetry": 0.0, "Vzz_axis": "along c", "isotope": "115In", "quadrupole_coupling_size_MHz": 394, "highest_NQR_line_MHz": 65.6}, "In2": {"Vzz_1e21_V_per_m2": -22.8, "asymmetry": 0.0, "Vzz_axis": "along c", "isotope": "115In", "quadrupole_coupling_size_MHz": 426, "highest_NQR_line_MHz": 71.1}, "C": {"Vzz_1e21_V_per_m2": 0.11, "asymmetry": 0.0}}}, "structure": {"cell": {"a": 3.131, "c": 14.42}, "sites": [["Ti", "2g", 0, 0, 0.3329], ["Nb", "2h", "1/3", "2/3", 0.1693], ["In", "1a", 0, 0, 0], ["In", "1d", "1/3", "2/3", 0.5], ["C", "2i", "2/3", "1/3", 0.2572]], "relaxed_in": "r²SCAN", "starting_structure": "a calculated one from the Open Quantum Materials Database"}, "ground_state": {"method": "r²SCAN", "program": "dft", "energy_above_hull_meV_per_atom": 0, "magnetic_order": "none"}, "notes_on_the_results": {"notes": ["By Löwdin's projections, In1's p orbital along the axis of Vzz holds 0.98 electrons, and the two across it 0.64 each on average; In2's p orbital along the axis of Vzz holds 1.07 electrons, and the two across it 0.66 each on average. These counts move charge from anions to cations, so they compare only between sites with like neighbours, and to about 0.03 electron. In our tests such counts followed large changes of a gradient, but not always those of about 10%.", "At Ti, Nb and C, a coarser mesh of k-points may change the gradient by up to a quarter, or by 0.04 × 10²¹ V/m² where it is small."]}, "run_times": {"this_property": ["r²SCAN single point with electric field gradients (8 atoms, 4,056 k-points): 14 s on 16 vCPUs (AMD EPYC).", "r²SCAN single point with electric field gradients (8 atoms, 2,000 k-points): 27 s on 4 vCPUs (AMD EPYC).", "r²SCAN single point (8 atoms, 1,024 k-points): 23 s on 4 vCPUs (AMD EPYC).", "Together these used 7.1 vCPU-minutes."]}}